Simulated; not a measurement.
{"formula": "PaPt3", "space_group": "P6_3/mmc", "property": "orbital make-up of the electronic states", "method": {"name": "r²SCAN, with Löwdin's projections of the states", "program": "our DFT code", "known_error": "In our tests on 61 crystals, our DFT code and VASP agreed within 0.05 eV on a centre and 1 point on a share nine times in ten, but another choice of orbitals often changes a share by 10 to 60% of itself, and typically moves a centre by 0.1 eV, or by 0.3 for an early metal's d and 0.7 for a metal's p."}, "notes": ["Our DFT code projects the states on free atoms' orbitals, made orthogonal by Löwdin's method, and our own script averages over energy, so counts and shares are approximate.", "A shell's centre is the mean energy of the middle 80% of its filled states, over all its element's atoms, and its marks are the means around their 10% and 90% points. Its count includes its share of the bonds, so a formally empty shell has one too.", "Energies are from the Fermi level, and states are counted down to −12 eV, or −17 for Pa 6d. A shell may have gaps between its marks, so its centre is a mean and needn't be a level. Weight in a distant band can pull a mark far out, and the centre too.", "In reality the 5f states of Pa are much changed by spin–orbit coupling and by correlation, which are left out, so their figures are only a rough guide.", "Densities of states are of both spins, and are converged to about 5%, except beside narrow peaks and in dips. Those at the Fermi level are averaged over about 0.1 eV, so beside a steep edge they take in its tail.", "The rest of the states lies in shells that aren't named, such as most elements' outer s, or in no orbital, as between the atoms. Most metals' empty p shells aren't projected on, so their neighbours' counts and shares take in part of that weight.", "The d shell of Pa is wide enough to take in part of the neighbours' states, so its weight in the filled states and at the Fermi level can be too high.", "These states are calculated without spin–orbit coupling, which would split Pt 5d.", "The remaining notes are on the crystal's structure and ground state.", "Few compounds of Pa have been made, so a missing competing phase is likelier than usual.", "DFT can miss strong correlation in the 5f bands of protactinium, so the real states at the Fermi level may be quite different."], "caution": "The crystal's structure or ground state is in some doubt; see the notes after the results.", "values": {"filled_shells": {"Pa 6d": {"electrons_per_atom": 3.3, "centre_eV": -4.21, "lower_mark_eV": -6.5, "upper_mark_eV": -1.1}, "Pa 5f": {"electrons_per_atom": 1.7, "centre_eV": -2.7, "lower_mark_eV": -5.1, "upper_mark_eV": -0.3}, "Pt 5d": {"electrons_per_atom": 8.8, "centre_eV": -3.83, "lower_mark_eV": -5.8, "upper_mark_eV": -1.8}}, "states_at_the_fermi_level_per_eV_per_atom": 0.43, "mean_states_per_eV_per_atom_in_ranges_from_the_fermi_level": {"−1.5 to 0 eV": 0.54, "−0.3 to 0 eV": 0.47, "0 to 0.3 eV": 0.43, "0 to 1.5 eV": 2.3}, "shares_at_the_fermi_level_percent": {"Pa 5f": 41, "Pa 6d": 22, "Pt 5d": 20, "the rest": 17}, "states_at_the_fermi_level_per_eV_per_atom_of_its_element": {"Pa 6d": 0.38, "Pa 5f": 0.69, "Pt 5d": 0.12}}, "structure": {"cell": {"a": 5.716, "c": 5.084}, "sites": [["Pa", "2c", "1/3", "2/3", 0.25], ["Pt", "6h", 0.8347, 0.6694, 0.25]], "relaxed_in": "r²SCAN", "starting_structure": "a calculated one from the Materials Project"}, "ground_state": {"method": "r²SCAN", "program": "our DFT code", "energy_above_hull_meV_per_atom": 0, "magnetic_order": "none"}, "notes_on_the_results": {"notes": ["Within 1.5 eV of the Fermi level the density of states, per eV and atom and averaged over about 0.1 eV, is highest (5.02) at +1.05 eV. It stays above half of that from +0.73 to +1.38 eV. Within 1.5 eV of the Fermi level it is lowest (0.23) at −0.50 eV.", "The remaining notes are on the crystal's structure and ground state.", "Only estimates put some other structures of this formula higher, so one may still be lower. They rest on stored DFT results in our DFT code's r²SCAN."]}, "run_times": {"this_property": ["Our DFT code, r²SCAN single point with density of states (8 atoms, 7×7×7 k-mesh, 13×13×13 k-mesh for the density of states): 38 s on 4 vCPUs (AMD EPYC)."]}}